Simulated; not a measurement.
{"film": "amorphous In–Ga–Zn oxide (In:Ga:Zn = 3:1:2)", "defect": "one added H", "series": "Added H atoms in amorphous In–Ga–Zn oxide (In:Ga:Zn = 3:1:2), from site to site", "method": "Plane-wave PAW DFT in our DFT code, at the one k-point (¼, ¼, ¼) and at the film's own fixed lattice. r²SCAN found the structures, with the middle of a smooth cutoff at 330 eV in the searches and then at 540 eV. HSE06, DD-PBE0 and HISS are single points at those structures, at 510 eV. DD-PBE0 has 1/ε∞ = 0.26 of exact exchange, by the film's calculated ε∞, and HISS is a double range-separated hybrid. An even number of electrons was relaxed without spin, and then tested for a lower magnetic state in r²SCAN, but in the hybrids only at saddles with a narrow gap. \"HSE06, relaxed\" is no single point, but has each structure converged again in HSE06. At each charge DFT relaxed starting structures about the site, and for a full shell that stayed there a learned potential proposed more. The lowest form at the site was taken, which needn't be the lowest in the cell. Where hops were searched, it then settled, step by step, into any lower minimum that it reaches with its electrons kept, either over less than 0.2 eV or, if that minimum is no hop away, by a way no higher than its lowest hop. Values are for the settled form unless they say otherwise. H was searched throughout one sphere, of radius 3.5 Å about an O, so its forms lie at different places. At +1 it's a hydroxyl. At −1 it was searched as H⁻ on metal, and separately as a hydroxyl beside two electrons that metals trap within 4.2 Å of the H, and a level takes the lower of those in each method unless it says otherwise. That second search mostly began by drawing two metals together as the O between them made way. It had no learned potential, hops or settling, so how fast its form arises is unknown, and charge 0 wasn't started from it. A formation energy has the Fermi level at the conduction edge, counts O from ½O₂ and H from ½H₂ at rest, and has Kumagai and Oba's correction for a charge's images. A level (q/q′) is the Fermi level at which those charges tie. Levels are counted from the same method's conduction edge in the perfect cell, with its atoms at rest, so a negative one is in the gap and a positive one in the band. That edge is at Γ, from a 2×2×2 mesh. Electrons that spread over more than a quarter of the atoms are the band's, and give no value. Atoms' shares and charges, lengths and harmonic wavenumbers are r²SCAN's. A free energy adds the ideal gas and three modes for each atom that comes or goes, and no other change in the film's vibrations or edges. To see whether the glass itself had relaxed, each full shell's form was undone, with any missing O put back in the best of up to 25 holes. A form one hop away wasn't, and may include such a gain. It's the end of one of the lowest few hops, and others may end lower. In, Ga and Zn count as bonded to O within 2.65, 2.35 and 2.5 Å, and to H within 2.45, 2.2 and 2.25. A bond to O is broken or made if it passes that by 0.15 Å on both sides. Coordinates are in Å from the O, the vacant site, the H or the middle of two H.", "film's_making": "The film is modelled by 7 cubic, periodic and stoichiometric cells of 168 atoms, with no surface and no hydrogen of their own. A learned potential cooled each from a melt, at 10 K/ps from 1,900 to 700 K, at no pressure. 1 more of this film's cells was dropped for beginning to crystallise. r²SCAN relaxed the cells to zero pressure, though a cube keeps a shear stress of about 1 GPa, and aged them: it put a vacancy (neutral, and +2) or a proton at each O, or a hydride beside each metal atom, relaxed, undid that and relaxed again, and kept any form that was over 0.04 eV lower with no O–O or metal–metal bond. A wider search can still find lower ones. A sputtered or ALD film isn't made so, and its structure may differ.", "known_errors": "At 34 sites r²SCAN's search was repeated with twice the effort and another seed. Of their 60 forms, 49 kept their energy within 0.05 eV. Seven came out lower, by up to 0.4 eV (about 30% of r²SCAN's gap), and four higher, by up to 0.75. Forms in five compositions were relaxed again in cells eight times as large, in r²SCAN at the lower cutoff and with no new search. Some bare vacancies then gave their electrons to the band, and fell by 0.4 to 1.5 eV (30% of r²SCAN's gap or more), so the small cell can hold forms that a film wouldn't. They were all three neutral ones whose filled level lay within 0.3 eV of the conduction edge, three of 13 from there to 0.7, and seven of nine at +1 within 0.6, but none of 13 deeper forms. With electrons kept at the defect, 39 levels moved by 0.05 eV (root mean square; 4% of that gap), and 81 formation energies by 0.06, but 20 others, in which more than five atoms move over 0.5 Å, by 0.18 (15%). At the same structures, 16 r²SCAN levels differed in VASP by 0.04 eV, and 40 formation energies by 0.07 (root mean squares; 3 and 5% of the gap). From each method's conduction edge, 29 levels lay on average 0.57 eV higher in r²SCAN than in the RPA with G₀W₀'s edge, and 0.40 higher in HSE06 (19 and 14% of G₀W₀'s gap). DD-PBE0's and HISS's differed from the RPA's by 2 and 5% of it (root mean squares), though their gaps are 17% wider. Those tests were made before the hydroxyl was searched at −1. With about twice the starts its energy stayed within 0.05 eV at 17 of 24 sites, fell at six, by up to 0.3 eV (about 25% of r²SCAN's gap), and rose at one, by 0.4. A site then also starts from the whole cell's other minima, which lowered about one in eight, by a median of 0.3 eV and up to 1.2. Others may be missed by as much. In cells eight times as large, 20 forms with two electrons trapped beside one H were relaxed again too. Five of the nine whose filled level lay over r²SCAN's conduction edge or within 0.3 eV of it gave them to the band, but none of 11 deeper ones. With their electrons kept, their levels moved by 0.05 eV (root mean square; 3% of r²SCAN's gap). With the hydroxyl, 13 r²SCAN levels differed in VASP by 0.02 eV (2% of the gap), and 11 lay on average 0.57 eV over the RPA's, HSE06's 0.36 over, DD-PBE0's 0.04 under and HISS's 0.06 over (19, 12, 1 and 2% of G₀W₀'s gap). The correction for images puts its whole charge at the H, which by a model of two point charges lowers its level by about 0.02 eV.", "lab_check": "We found no measured thermodynamic level or formation energy of this defect in an amorphous film, so those and their trends with composition are unchecked. r²SCAN and HSE06 make H a shallow donor in crystalline ZnO, In₂O₃ and β-Ga₂O₃, as H or muonium is observed to be, while DD-PBE0 and HISS put its (+1/−1) level 0.3 eV under β-Ga₂O₃'s conduction edge. In dense amorphous InGaZnO₄ each method makes the lowest H⁺ stabler than the lowest H⁻ up to the conduction edge, in all eight cells, and in HSE06 no neutral atom was stable at any of 58 sites, as measured carriers and muons imply. A hydroxyl beside two trapped electrons, which was searched after that check, is stabler than the cell's lowest H⁺ at the edge in one of them in DD-PBE0 and HISS, and in none in r²SCAN or HSE06. With no bar set, H⁻'s filled level there (at the 50 or so sites where it stood out from the valence band) was on average 27% shallower in HSE06 than a measured state that grows with H but may be OH's, and 3 to 6% deeper in HISS and DD-PBE0. Five of hydrogen's harmonic wavenumbers in crystalline ZnO and In₂O₃ were 5.3% from measured ones in r²SCAN (root mean square, with the stretches' anharmonicity taken out), which just misses our bar of 5%. HSE06's gap of amorphous InGaZnO₄ is 21% under measured ones, and DD-PBE0's and HISS's are 8 to 9% over.", "cell": {"atoms": "In36 Ga12 Zn24 O96", "side_Å": 13.04, "film's_density_g/cm³": 6.19}, "site": "cell 3, site 78, an O that was chosen at random, apart from its cell's others", "cell's_gap_eV": {"r²SCAN": 1.14, "HSE06": 2.22, "DD-PBE0": 3.0, "HISS": 3.11, "HSE06, relaxed": 2.29}, "calculated_static_permittivity_in_the_correction": 13.9, "charges": [{"charge": "+1", "starting_structures": "58, of which 12 went to another place or bonding", "hydrogen_is": "a hydroxyl", "hydrogen": [{"nearest_O_Å": 0.981, "next_O_Å": 1.83, "between_those_O_Å": 2.69, "nearest_O's_metals": "Zn at 2.07 Å (4 O), In at 2.12 Å (5 O)", "Bader_charge_e": 0.6}], "from_the_chosen_site_Å": 4.06, "film's_change": {"furthest_move": "O by 0.52 Å", "move_over_0.5_Å": "1 O", "bonds_broken": "1 In–O"}, "atoms_within_3.5_Å_xyz": "H 0.00 0.00 0.00; O -0.47 0.56 0.65; O -0.05 -0.73 -1.67; Zn 0.59 2.32 0.42; In -1.14 1.20 -2.08; In -1.31 -0.55 2.25; In -1.65 -1.94 -0.90; O 0.44 2.37 -1.49; O -2.80 -0.06 -1.45; O -2.80 -1.49 0.89; Ga 1.12 -0.88 -3.05; O 2.14 2.11 1.59", "H's_wavenumbers_cm⁻¹": [3417, 1117, 714], "formation_energy_eV": {"r²SCAN": -1.34, "HSE06": -1.25, "DD-PBE0": -0.91, "HISS": -0.96, "HSE06, relaxed": -1.2}, "of_which_the_images'_correction_in_r²SCAN_eV": 0.1, "to_add_for_a_free_energy_eV": {"for its H, against 0.05 bar of H₂": {"100 °C": 0.44}}}, {"charge": "0", "searched_without": "any start from the hydroxyl beside trapped electrons, which with one electron may be a form too, and the lowest", "starting_structures": "2, of which 2 gave electrons to the conduction band", "no_form": "r²SCAN found none here, and the hybrids weren't tried."}, {"charge": "−1", "searched_as": "H⁻ on metal", "starting_structures": "45, of which 7 went to another place or bonding and 19 gave electrons to the conduction band", "hydrogen_is": "H on metal", "hydrogen": [{"nearest_O_Å": 2.551, "its_metals": "Zn at 1.71 Å (4 O), Ga at 1.76 Å (5 O)", "Bader_charge_e": -0.49}], "from_the_chosen_site_Å": 2.6, "film's_change": {"furthest_move": "O by 1.20 Å", "move_over_0.5_Å": "1 O and 1 Zn"}, "atoms_within_3.5_Å_xyz": "H 0.00 0.00 0.00; Zn -1.52 0.77 0.15; Ga 0.77 0.84 -1.34; O 0.11 -0.57 -2.48; O 2.02 0.04 1.65; O -1.50 -0.09 2.15; In 0.39 -0.95 2.42; O -0.93 1.95 -1.51; O 1.28 2.34 -0.16; O 0.41 -2.57 0.81; O 2.47 -0.32 -1.32; O -2.90 -0.14 -0.93; O -1.35 2.57 1.05; Ga 2.27 1.81 1.34; Zn 1.35 -1.88 -2.23; In -1.92 -0.99 -2.58; In 3.09 -1.31 0.54", "H's_wavenumbers_cm⁻¹": [1350, 1257, 756], "highest_filled_Kohn–Sham_level_with_over_8%_on_H,_where_near_or_over_the_valence_edge_eV": {"r²SCAN": -0.67, "HSE06": -1.6, "DD-PBE0": -2.38, "HISS": -2.41, "HSE06, relaxed": -1.67}, "formation_energy_eV": {"r²SCAN": 1.66, "HSE06": 1.51, "DD-PBE0": 1.16, "HISS": 1.13, "HSE06, relaxed": 1.46}, "of_which_the_images'_correction_in_r²SCAN_eV": 0.12, "a_lower_form_one_hop_away": {"hop": "H moves among the metals", "barrier_in_r²SCAN_eV": 0.45, "formation_energy_eV": {"r²SCAN": 1.29, "HSE06": 1.14, "DD-PBE0": 0.78, "HISS": 0.7, "HSE06, relaxed": 1.1}}, "to_add_for_a_free_energy_eV": {"for its H, against 0.05 bar of H₂": {"100 °C": 0.33}}}, {"charge": "−1", "searched_as": "a hydroxyl beside two trapped electrons", "starting_structures": "95, of which 70 gave electrons to the conduction band, 1 trapped their charge elsewhere in the film and 8 went to another place or bonding", "hydrogen_is": "a hydroxyl", "hydrogen": [{"nearest_O_Å": 0.977, "next_O_Å": 1.9, "between_those_O_Å": 2.87, "nearest_O's_metals": "Zn at 2.05 Å (4 O), In at 2.39 Å (4 O), In at 2.64 Å (6 O)", "Bader_charge_e": 0.55}], "trapped_electrons": {"of_the_highest_filled_level": "In with 4 O has 22% (and gains 0.73 e), Zn with 4 O has 12% (and gains 0.25 e)", "closest_of_those_metals": "In–Zn at 2.91 Å, against 3.28 in the perfect film"}, "from_the_chosen_site_Å": 2.97, "film's_change": {"furthest_move": "O by 1.62 Å", "move_over_0.5_Å": "2 O and 1 Zn", "bonds_broken": "1 In–O", "bonds_made": "1 In–O and 1 Zn–O"}, "atoms_within_3.5_Å_xyz": "H 0.00 0.00 0.00; O 0.82 -0.48 -0.22; O -1.75 0.63 0.41; Zn -1.99 -1.06 -0.59; Zn 2.24 0.98 -0.39; In -0.31 2.16 1.49; In 0.44 -2.21 1.39; In 0.56 -0.13 -2.82; O -1.14 -1.36 -2.30; O -0.68 -0.95 2.73; O 1.45 1.22 2.31; O -0.72 1.66 -2.48; O -1.17 -2.84 -0.08; O 1.35 2.76 0.06; O 2.14 1.12 -2.32; Zn -2.60 0.36 2.18; In -2.57 2.03 -1.09", "H's_wavenumbers_cm⁻¹": [3478, 1014, 769], "trapped_electrons'_Kohn–Sham_level_eV": {"r²SCAN": -0.12, "HSE06": -0.63, "DD-PBE0": -1.33, "HISS": -1.04, "HSE06, relaxed": -0.9}, "formation_energy_eV": {"r²SCAN": 1.11, "HSE06": 1.02, "DD-PBE0": 0.69, "HISS": 0.97, "HSE06, relaxed": 0.96}, "of_which_the_images'_correction_in_r²SCAN_eV": 0.04, "to_add_for_a_free_energy_eV": {"for its H, against 0.05 bar of H₂": {"100 °C": 0.44}}, "relaxed_at_+1,_in_r²SCAN_at_the_lower_cutoff": {"over_the_form_given_at_+1_eV": 0.19, "film's_furthest_atom_from_its_first_place_Å": 0.23}}], "level_(+1/−1)_from_the_conduction_edge_eV": {"r²SCAN": 1.22, "HSE06": 1.13, "DD-PBE0": 0.8, "HISS": 0.97, "HSE06, relaxed": 1.08}, "that_level_with_each_form_at_−1_eV": {"searched as H⁻ on metal": {"r²SCAN": 1.5, "HSE06": 1.38, "DD-PBE0": 1.04, "HISS": 1.05, "HSE06, relaxed": 1.33}, "searched as a hydroxyl beside two trapped electrons": {"r²SCAN": 1.22, "HSE06": 1.13, "DD-PBE0": 0.8, "HISS": 0.97, "HSE06, relaxed": 1.08}}, "that_level_with_the_lower_forms_one_hop_away_eV": {"r²SCAN": 1.22, "HSE06": 1.13, "DD-PBE0": 0.8, "HISS": 0.83, "HSE06, relaxed": 1.08}, "stable_charge_at_the_conduction_edge,_before_any_hop": {"r²SCAN": "+1", "HSE06": "+1", "DD-PBE0": "+1", "HISS": "+1", "HSE06, relaxed": "+1"}, "those_methods_agree_on_it": true, "notes": ["At charge +1, it settled outside the places or the bonding that were searched, and the values are for where it went.", "In the second form at −1, in r²SCAN, the highest filled level lies over the conduction edge or within 0.3 eV of it, so in a larger cell the band may take its electrons."], "note_on_the_runs": "A run of rough relaxations has up to four, with the time of all and the steps of the longest.", "run_times": ["rough r²SCAN relaxations of a search, in our DFT code, 33 runs (168 to 169 atoms): 52 to 611 s each on 8 vCPUs (AMD EPYC, Intel Xeon).", "relaxations with a learned potential, and not DFT, 2 runs (169 atoms): 7 to 18 s each on one shared H100.", "r²SCAN relaxation and single point, in our DFT code, 4 runs (168 to 169 atoms): 210 to 533 s each on 8 vCPUs (AMD EPYC, Intel Xeon).", "single points in HSE06, DD-PBE0, HISS, with the search for lower states, in our DFT code, 2 runs (168 to 169 atoms): 39 to 52 s each on one H200.", "HSE06 relaxation and single point, in our DFT code, 3 runs (168 to 169 atoms): 21 to 31 s each on one H200.", "r²SCAN force constants by finite differences, in our DFT code, 3 runs (169 atoms): 209 to 614 s each on 8 vCPUs (AMD EPYC, Intel Xeon).", "single points in HSE06, DD-PBE0, HISS, with the search for lower states, in our DFT code, 2 runs (169 atoms): 43 to 61 s each on one H100.", "the molecule H₂ in each method, in our DFT code (2 atoms): 46 s on one H200.", "rough r²SCAN relaxations of a search, in our DFT code, 26 runs (168 to 169 atoms): 119 to 2,488 s each on 4 vCPUs (AMD EPYC, Intel Xeon).", "HSE06 relaxation and single point, in our DFT code (169 atoms): 32 s on one H100.", "single points in r²SCAN, HSE06, DD-PBE0, HISS, with the search for lower states, in our DFT code (168 atoms): 130 s on one H200.", "single points in HSE06, with the search for lower states, in our DFT code (168 atoms): 42 s on one H200."]}